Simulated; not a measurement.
{"material": "amorphous Ge₁₇As₁₃Se₄₃Te₂₇", "family": "infrared chalcogenide glasses", "design": {"base": "Se", "second": "As", "second_percent": 13, "third": "Ge", "third_percent": 17, "fourth": "Te", "fourth_percent": 27}, "nominal_atomic_percent": {"As": 13.0, "Ge": 17.0, "Se": 43.0, "Te": 27.0}, "method": "One cell of this glass, which learned potentials quenched from the melt and DFT then relaxed. One cell's values scatter about the glass's. The melts were cooled under a load, which was chosen to bring six trial glasses near their measured densities. So fast a quench leaves more disorder than a real glass has, and the composition may really crystallise or unmix. VASP then calculated the cells in r²SCAN+rVV10 at one k-point, without spin. A cell counts as relaxed if no force is over 0.15 eV/Å. A learned potential proposes how the ions follow a strain or a field, and directions in which it slides are pinned. That can leave one cell's modulus a fifth too high. The moduli are Voigt's averages, an upper bound. Neighbours are counted within 0.4 Å of the sum of their covalent radii but not across four-membered rings, and their means are over the atoms. The mean bond length averages each kind of bond's median. The formation energy is from the elements' crystals and molecules, whose runs had their own cutoff and k-meshes, with no correction. The electrons' responses are plain r²SCAN's. The spectrum is of independent electrons on a finer mesh, with the empty bands raised by HSE06's shift. Tauc's line is fitted where α is 100,000 to 400,000 per cm. The index is at 1550 nm, from that spectrum alone. The index leaves out the defects' absorption, below the Tauc gap or under 0.25 eV in r²SCAN. A nearly gapless cell's index can be a fifth from the others'.", "check_against_measurements": {"summary": "Against measurements on chalcogenide films and glasses, this method's mean error, and its root-mean-square error in a change, were: density 3% low and 4% (32 cases, and 1 with no value); Young's modulus 14% low and 20% (32 cases); index 7% high and 11% (18 cases); dielectric constant κ 4% high and 24% (8 cases, and 2 with no value); Tauc gap 22% low and 29% (27 cases). Over amorphous materials of all sorts, they were 1% high and 2% for 50 bond lengths, and 1% high and 13% for 53 coordination numbers. Between like materials the Tauc gap did no better than predicting no change. There were too few cases to judge dielectric constant κ. No formation energy or thermal conductivity was compared.", "properties": {"density": {"bar": "met", "least_change_taken_as_resolved": "10%"}, "Young's modulus": {"bar": "missed, with an error in a change of 20%, against a bar of 13% and 44% for predicting no change", "least_change_taken_as_resolved": "22%"}, "refractive index": {"bar": "missed, with an error in a change of 11%, against a bar of 3.5% and 22% for predicting no change", "least_change_taken_as_resolved": "13%"}, "mean bond length": {"bar": "missed, with an error in a change of 2.7% among films, against a bar of 2% and 22% for predicting no change", "least_change_taken_as_resolved": "4%"}, "mean coordination number": {"bar": "missed, with an error in a change of 13% (15% among films), against a bar of 10% and 69% for predicting no change", "least_change_taken_as_resolved": "17%"}}, "failed": {"Tauc gap, between like materials": "an error in a change of 29%, against a bar of 9% and 24% for predicting no change"}}, "atoms_in_the_cell": {"As": 14, "Ge": 17, "Se": 44, "Te": 28}, "density_g_per_cm3": 4.66, "youngs_modulus_gpa": 13.521, "mean_coordination": 2.485, "mean_bond_length_angstrom": 2.486, "formation_energy_ev_per_atom": -0.061, "static_dielectric_constant": 11.482, "refractive_index": 2.932, "tauc_gap_ev": 1.347, "bulk_modulus_gpa": 12.075, "shear_modulus_gpa": 5.147, "electronic_dielectric_constant": 8.027, "hse06_gap_between_levels_at_gamma_ev": 1.143, "failures": [], "structure_from_the_learned_potential": {"cubic_cell_side_angstrom": 14.786, "positions_angstrom": {"As": [[9.403, 3.616, 4.072], [4.107, 9.614, 11.895], [5.239, 8.819, 0.772], [10.938, 3.472, 8.05], [13.064, 14.67, 8.897], [14.248, 11.58, 8.149], [13.792, 4.487, 12.812], [14.434, 11.339, 4.296], [4.778, 12.714, 3.177], [10.327, 13.024, 12.087], [12.586, 8.008, 12.947], [2.301, 12.642, 3.043], [14.09, 1.006, 0.664], [1.555, 4.324, 7.974]], "Ge": [[5.085, 2.897, 6.555], [8.92, 2.758, 10.483], [1.207, 3.828, 1.09], [10.025, 5.582, 12.807], [12.809, 4.437, 0.275], [5.553, 6.265, 5.121], [3.965, 6.038, 2.466], [4.394, 14.312, 6.297], [2.489, 6.959, 10.191], [14.725, 12.632, 0.354], [0.084, 10.967, 12.571], [7.269, 10.813, 8.841], [3.01, 1.383, 9.216], [7.325, 14.625, 13.921], [8.086, 12.458, 11.234], [5.364, 2.342, 12.113], [4.404, 8.632, 7.627]], "Se": [[3.575, 4.075, 1.233], [2.173, 13.343, 0.727], [0.907, 2.008, 8.29], [3.193, 6.024, 4.763], [6.606, 4.707, 6.548], [4.856, 4.672, 12.094], [8.855, 3.422, 1.759], [13.356, 13.8, 1.922], [7.089, 14.183, 1.432], [12.082, 2.298, 1.067], [2.839, 7.659, 12.439], [10.907, 5.87, 0.265], [0.251, 13.492, 9.602], [9.815, 3.218, 12.674], [4.902, 10.74, 8.614], [8.036, 10.089, 10.958], [2.777, 0.411, 4.832], [6.154, 1.861, 14.285], [6.192, 13.182, 12.464], [3.087, 7.903, 1.366], [4.755, 12.114, 5.515], [14.778, 10.252, 0.07], [8.055, 6.909, 12.696], [1.683, 10.344, 3.349], [4.377, 3.266, 8.783], [1.532, 4.791, 10.342], [14.636, 6.716, 13.034], [4.607, 6.8, 9.101], [6.09, 8.384, 5.98], [6.311, 6.133, 2.866], [0.783, 1.872, 2.355], [9.67, 0.063, 13.473], [6.908, 1.526, 10.523], [12.759, 3.335, 9.656], [9.189, 4.77, 9.261], [3.797, 14.041, 8.562], [8.73, 10.249, 7.038], [13.271, 9.708, 11.303], [0.927, 3.286, 13.564], [11.426, 6.732, 11.248], [6.364, 0.909, 6.252], [7.67, 13.151, 9.0], [14.142, 13.23, 12.923], [14.446, 5.507, 1.723]], "Te": [[12.623, 1.235, 11.123], [9.602, 8.591, 2.393], [10.609, 10.878, 13.598], [11.727, 12.384, 8.562], [0.387, 13.016, 6.189], [8.234, 10.766, 0.267], [4.076, 10.708, 14.261], [9.695, 6.438, 6.141], [6.009, 10.388, 2.78], [2.024, 8.96, 6.629], [11.196, 6.794, 3.881], [10.171, 8.401, 8.022], [3.138, 1.02, 11.775], [13.923, 5.444, 7.33], [0.738, 8.486, 9.02], [11.24, 11.304, 5.184], [6.313, 5.558, 13.963], [12.956, 1.562, 5.689], [8.507, 12.598, 4.476], [3.128, 2.986, 4.865], [13.722, 4.099, 4.949], [11.54, 10.551, 2.518], [2.303, 11.468, 11.278], [9.299, 12.875, 1.913], [9.837, 1.168, 8.601], [10.375, 1.211, 4.596], [13.471, 9.507, 5.888], [7.309, 2.196, 3.463]]}}, "structure_relaxed_by_dft": {"cubic_cell_side_angstrom": 14.926, "positions_angstrom": {"As": [[9.349, 2.53, 4.837], [4.145, 9.802, 12.045], [5.145, 8.927, 0.817], [11.166, 3.593, 8.183], [13.167, 14.821, 9.083], [14.313, 11.71, 8.298], [13.882, 4.612, 12.911], [14.489, 11.509, 4.411], [4.661, 12.786, 3.218], [10.316, 13.259, 12.251], [12.73, 8.118, 13.028], [2.168, 12.726, 3.083], [14.052, 1.033, 0.605], [1.69, 4.378, 8.057]], "Ge": [[5.179, 2.801, 6.447], [8.97, 2.88, 10.49], [1.067, 3.844, 1.095], [10.13, 5.635, 12.818], [12.819, 4.474, 0.202], [5.656, 6.2, 5.082], [3.922, 6.026, 2.469], [4.377, 14.403, 6.305], [2.61, 7.081, 10.219], [14.771, 12.786, 0.325], [0.027, 11.095, 12.694], [7.347, 10.883, 8.907], [3.156, 1.415, 9.241], [7.267, 14.736, 14.112], [8.114, 12.599, 11.341], [5.498, 2.364, 12.188], [4.543, 8.649, 7.584]], "Se": [[3.444, 4.031, 1.302], [2.071, 13.49, 0.764], [1.004, 2.071, 8.463], [3.291, 5.967, 4.827], [6.801, 4.524, 6.293], [5.041, 4.707, 12.124], [9.708, 4.235, 3.191], [13.32, 13.956, 1.841], [6.956, 14.198, 1.476], [12.05, 2.341, 0.962], [2.902, 7.799, 12.47], [10.919, 5.917, 0.16], [0.207, 13.649, 9.768], [9.846, 3.28, 12.707], [4.981, 10.763, 8.599], [8.141, 10.219, 11.061], [2.776, 0.347, 4.804], [6.117, 1.866, 14.422], [6.219, 13.273, 12.607], [3.034, 7.911, 1.387], [4.696, 12.18, 5.558], [14.778, 10.398, 0.059], [8.165, 6.999, 12.776], [1.521, 10.441, 3.338], [4.604, 3.218, 8.724], [1.616, 4.931, 10.414], [14.757, 6.827, 13.25], [4.708, 6.849, 9.11], [6.302, 8.275, 6.024], [6.283, 6.115, 2.768], [0.585, 1.872, 2.341], [9.619, 0.059, 13.728], [7.068, 1.487, 10.644], [12.919, 3.305, 9.883], [9.253, 4.914, 9.355], [3.74, 14.154, 8.565], [8.829, 10.354, 7.108], [13.491, 9.761, 11.342], [0.869, 3.396, 13.669], [11.624, 6.763, 11.325], [6.36, 0.782, 6.119], [7.651, 13.252, 9.096], [14.272, 13.391, 13.007], [14.422, 5.505, 1.733]], "Te": [[12.56, 1.214, 11.289], [9.871, 8.637, 2.446], [10.605, 11.09, 13.759], [11.795, 12.566, 8.655], [0.431, 13.094, 6.357], [8.225, 10.816, 0.23], [3.865, 10.789, 14.435], [9.82, 6.514, 6.138], [5.888, 10.429, 2.831], [2.157, 8.901, 6.599], [11.493, 6.977, 4.012], [10.232, 8.443, 8.064], [3.254, 1.104, 11.818], [14.25, 5.537, 7.494], [1.039, 8.848, 9.107], [11.219, 11.541, 5.273], [6.447, 5.623, 14.012], [13.118, 1.914, 6.219], [8.538, 12.901, 4.487], [3.092, 2.931, 4.918], [13.929, 4.345, 5.049], [11.569, 10.798, 2.598], [2.325, 11.705, 11.553], [9.256, 12.949, 1.889], [9.942, 1.322, 8.572], [11.32, 0.806, 4.495], [13.435, 9.755, 6.038], [8.263, 2.132, 2.516]]}}, "run_times": ["melt and quench on a learned NEP in LAMMPS, and an anneal on PET-MAD-S 1.6, 6 runs (97 to 103 atoms): 610 to 1,033 s each on 4 vCPUs (AMD EPYC, Intel Xeon).", "r²SCAN+rVV10 relaxation in VASP, 6 runs (97 to 103 atoms): 513 to 2,252 s each on 16 vCPUs (AMD EPYC, Intel Xeon).", "r²SCAN response to a field in VASP, 4 runs (97 to 103 atoms): 2,709 to 4,899 s each on 16 vCPUs (AMD EPYC).", "r²SCAN+rVV10 force constants in VASP, 4 runs (97 to 103 atoms): 428 to 948 s each on 16 vCPUs (AMD EPYC).", "r²SCAN+rVV10 elastic constants in VASP, 6 runs (97 to 103 atoms): 828 to 1,832 s each on 16 vCPUs (AMD EPYC, Intel Xeon).", "HSE06 levels in VASP, 4 runs (97 to 103 atoms): 203 to 386 s each on 16 vCPUs (AMD EPYC).", "r²SCAN optical spectrum in VASP, 4 runs (97 to 103 atoms): 454 to 1,343 s each on 16 vCPUs (AMD EPYC)."]}